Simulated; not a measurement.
{"material": "amorphous SiO₂/largely crystalline HfO₂ with an oxide layer of 75% Dy and 25% Ti", "family": "dipole layers between amorphous silica and largely crystalline hafnia", "design": {"dopant": "Dy", "codopant": "Ti", "share": 25}, "added_cations_1e14_per_cm2": {"Dy": 5.44, "Ti": 1.81}, "method": "Learned potentials made this structure. NEP89 quenched the two films, and PET-MAD relaxed them, and then, with every mass set to 25 u, melted the middle of the stack at 5000 K, held it at 3200 K for 4.5 ps, cooled it to 1400 K in 9 ps and then to 100 K, and relaxed it. r²SCAN in our DFT code at 500 eV (PAW, Γ point, dipole correction) then relaxed it for up to 12 steps, towards 0.12 eV/Å. Atoms tagged 0 stayed where the potentials put them, and those tagged 2 moved as one body. The undoped stacks' and crystalline oxides' values were calculated beforehand in our DFT code, with the same PAW files. A threshold shift is the vacuum step of a blank, which is the same stack with a layer of HfO₂, less this stack's. The learned potential is poor for open 4f shells, so it melted Y in place of Dy, and only the DFT relaxation tells the two apart. There Dy is trivalent, with its 4f electrons held in the core, so their levels are left out of the gap.", "check_against_measurements": "This method missed its check: for six elements, differences between mean shifts were 0.32 V off, where 0.25 was allowed and predicting no change gives 0.44. That supports a large change's direction, and not its size. The other quantities are unchecked. Measured with Dy alone, in other stacks: about −0.25 V from a 1 nm cap, of which an unknown share reached the interface (Van Elshocht et al., Journal of Vacuum Science and Technology B 27, 209, 2009). Measured with Ti alone, in other stacks: about +0.25 V for 1 nm of its oxide (Maeng et al., Applied Physics Letters 96, 082905, 2010).", "limits": "There is no silicon channel, gate metal or fixed charge, and the layer was put at the interface by hand. The potentials have no explicit long-range electrostatics. PET-MAD's energies favour large dipoles more than r²SCAN's do, so it probably exaggerates differences between layers. The slab's free faces can set its gap. The melt's height is fixed by an assumed volume for each oxide, which the added thickness mostly repeats.", "note": "This is one small glass. Its step scatters from glass to glass by 0.6 to 1.2 V, depending on the layer, so only the mean of many is a prediction. A state's shares are as our DFT code divides it among the atoms, and another division would give other shares.", "caution": "Some of these results are doubtful; see the notes after them.", "zero_of_the_shifts": "The blank only adds HfO₂ to HfO₂, which should shift nothing, yet its vacuum step lies 0.26 ± 0.05 V from that of the stack with no layer, for an unknown cause. So the zero of these shifts is unsure by about that much, and those from the blank were mostly more negative than the measured ones. This layer's mean shift is negative from the blank and positive from the stack with no layer, so the calculation doesn't show which way it moves a threshold.", "threshold_shift_of_all_cells_V": {"mean": -0.188, "standard_error": 0.069, "cells": 127, "mean_from_the_stack_with_no_layer": 0.077}, "r2SCAN": {"vacuum_step_hafnia_less_silica_eV": -1.455, "slab_gap_eV": 3.75, "highest_filled_state_shares": {"Si": 0.01, "O": 0.95, "Hf": 0.03, "Ti": 0.0, "Dy": 0.01}, "lowest_empty_state_shares": {"Si": 0.0, "O": 0.21, "Hf": 0.05, "Ti": 0.73, "Dy": 0.01}, "threshold_shift_V": -0.628, "largest_force_left_eV_per_angstrom": 0.555, "dopants": {"Dy": {"effective_coordination_number": 5.79, "oxygen_bond_angstrom": 2.309, "share_of_its_oxygens_on_Si": 0.2, "share_of_its_oxygens_on_Hf": 0.87}, "Ti": {"effective_coordination_number": 3.91, "oxygen_bond_angstrom": 1.819, "share_of_its_oxygens_on_Si": 0.25, "share_of_its_oxygens_on_Hf": 0.75}}, "Si_O_Si_bridges": 44, "oxygens_on_one_Si": 8, "O_O_bonds": 0}, "structure_from_the_learned_potentials": {"cell_angstrom": [10.5, 10.5, 29.0], "elements": "Si Si Si O O Si O Si O O O O O Si O Si O Si O O O Si O O Si O O O O O Si Si Si O Si Si O Si O O O O Si O Si O O O O O Si Si O O O Si Si O O O Si O O Si O O O O O O O O Hf O O O Hf O O O O O O O O O O O Hf Hf O O O O Hf O Hf Hf Hf Hf Hf O O O O Hf O Hf O Hf Hf O O O O Hf O O Hf O Hf Hf Hf O O Hf Hf O Hf Hf O O O O Hf O O O O O O O O O O O O O O O O Ti Dy Ti Dy Dy Dy O O O Dy O O O Dy", "tags": "100000100111101010100010000011111100110000011010001111111110111101101000122212212212222111111221112121211212122211211122211221112212212111221221111111111111111111111", "positions_angstrom": [[3.357, 4.749, 11.144], [4.351, 6.326, 8.733], [2.448, 8.462, 7.884], [2.838, 4.144, 6.044], [7.627, 9.33, 5.187], [5.653, 1.527, 7.634], [5.25, 0.666, 8.906], [7.677, 0.293, 5.881], [6.146, 0.677, 6.314], [9.421, 2.206, 12.325], [8.466, 7.344, 12.514], [4.112, 5.963, 10.351], [2.97, 5.132, 12.718], [7.079, 5.138, 5.987], [7.647, 9.289, 10.781], [1.261, 4.443, 6.294], [2.074, 4.488, 10.233], [0.442, 7.311, 6.235], [4.495, 9.398, 10.669], [1.574, 8.473, 6.501], [0.241, 3.421, 5.493], [9.214, 2.897, 5.809], [4.025, 4.896, 16.794], [8.537, 1.519, 5.15], [8.112, 7.9, 5.817], [5.745, 7.101, 8.575], [7.882, 7.853, 7.438], [10.353, 6.924, 7.686], [10.2, 3.621, 10.224], [9.936, 10.278, 11.667], [0.124, 7.546, 9.16], [9.048, 9.992, 10.352], [7.57, 7.7, 11.243], [9.377, 5.245, 15.012], [7.291, 6.694, 8.427], [4.309, 4.074, 6.723], [3.315, 0.984, 12.856], [6.764, 10.22, 14.218], [3.362, 9.729, 8.232], [4.557, 2.524, 7.035], [8.149, 4.062, 5.425], [8.451, 0.153, 7.299], [8.473, 1.536, 8.167], [9.699, 8.795, 9.494], [4.004, 10.416, 9.548], [7.405, 5.312, 7.578], [1.572, 8.254, 9.218], [3.285, 7.091, 7.799], [7.002, 2.208, 8.237], [9.685, 7.836, 5.382], [4.988, 8.734, 12.058], [0.087, 3.14, 11.729], [7.892, 6.735, 9.925], [6.021, 7.538, 11.688], [0.379, 4.414, 12.713], [9.544, 0.698, 12.96], [2.999, 1.896, 11.544], [8.941, 0.935, 9.603], [1.451, 2.288, 11.787], [4.376, 4.826, 8.157], [1.585, 4.991, 13.625], [3.762, 8.118, 12.842], [1.404, 6.536, 14.148], [0.676, 4.699, 9.486], [0.984, 4.418, 7.914], [3.02, 1.008, 10.199], [3.956, 3.226, 11.34], [9.368, 2.627, 7.407], [8.151, 0.107, 13.511], [7.318, 6.586, 5.252], [1.026, 5.926, 5.656], [5.529, 4.662, 5.797], [1.047, 9.915, 19.658], [3.846, 6.433, 22.027], [6.333, 1.187, 23.786], [3.846, 9.933, 22.029], [8.942, 4.253, 18.786], [6.375, 6.434, 21.83], [1.128, 6.429, 21.85], [1.094, 2.348, 17.821], [6.332, 4.685, 23.784], [3.533, 1.18, 23.847], [5.152, 1.243, 20.242], [8.773, 8.181, 23.85], [1.087, 4.68, 23.807], [6.333, 8.19, 23.78], [9.102, 2.926, 22.035], [10.221, 5.618, 17.828], [4.246, 10.143, 19.401], [6.255, 8.488, 17.068], [5.13, 8.233, 20.192], [6.86, 4.638, 18.507], [9.188, 3.187, 17.086], [6.375, 9.94, 21.826], [2.384, 6.431, 23.43], [7.574, 6.815, 16.906], [0.594, 6.087, 16.018], [5.957, 5.254, 16.628], [10.22, 1.178, 22.33], [6.807, 1.535, 16.978], [7.626, 9.932, 23.414], [2.671, 8.696, 19.127], [1.129, 9.932, 21.849], [5.317, 6.778, 18.062], [10.351, 4.069, 20.12], [2.384, 2.929, 23.43], [6.041, 10.306, 18.13], [10.217, 4.678, 22.332], [7.631, 2.298, 19.201], [7.625, 6.431, 23.417], [2.384, 9.931, 23.43], [9.102, 9.929, 22.033], [8.468, 6.123, 19.567], [0.728, 9.895, 17.646], [6.377, 2.93, 21.827], [1.411, 2.683, 19.747], [2.483, 0.892, 19.958], [2.344, 9.172, 14.931], [7.625, 2.928, 23.416], [3.533, 8.181, 23.846], [4.964, 4.683, 22.311], [2.534, 9.158, 16.944], [6.489, 6.583, 19.729], [1.13, 2.925, 21.848], [3.848, 2.932, 22.031], [9.252, 7.443, 18.197], [5.831, 3.079, 19.606], [9.158, 2.065, 14.834], [4.963, 8.184, 22.308], [4.965, 1.183, 22.31], [7.518, 8.389, 18.879], [1.089, 8.182, 23.807], [8.771, 4.678, 23.848], [6.851, 3.523, 15.877], [10.218, 8.181, 22.332], [5.089, 4.939, 20.2], [2.765, 3.943, 19.044], [10.234, 0.995, 20.128], [1.089, 1.182, 23.807], [8.775, 1.177, 23.849], [8.46, 0.433, 17.44], [9.103, 6.43, 22.038], [3.532, 4.682, 23.845], [6.206, 0.838, 15.251], [4.429, 8.464, 16.332], [5.882, 6.317, 14.959], [5.733, 9.797, 13.068], [0.149, 6.16, 9.985], [0.287, 0.361, 13.977], [3.531, 0.213, 17.639], [7.105, 8.965, 15.247], [8.645, 3.604, 15.407], [8.168, 7.09, 14.614], [2.129, 0.287, 14.112], [8.05, 0.017, 19.611], [3.677, 7.138, 14.627], [3.302, 6.04, 18.686], [10.079, 8.497, 19.85], [5.187, 2.505, 17.786], [2.159, 1.321, 15.537], [10.372, 1.147, 16.471], [1.693, 4.295, 15.12], [2.167, 7.007, 16.961], [9.914, 7.687, 16.207], [3.05, 2.842, 16.915]]}, "structure_after_r2SCAN": {"cell_angstrom": [10.5, 10.5, 29.0], "elements": "Si Si Si O O Si O Si O O O O O Si O Si O Si O O O Si O O Si O O O O O Si Si Si O Si Si O Si O O O O Si O Si O O O O O Si Si O O O Si Si O O O Si O O Si O O O O O O O O Hf O O O Hf O O O O O O O O O O O Hf Hf O O O O Hf O Hf Hf Hf Hf Hf O O O O Hf O Hf O Hf Hf O O O O Hf O O Hf O Hf Hf Hf O O Hf Hf O Hf Hf O O O O Hf O O O O O O O O O O O O O O O O Ti Dy Ti Dy Dy Dy O O O Dy O O O Dy", "tags": "100000100111101010100010000011111100110000011010001111111110111101101000122212212212222111111221112121211212122211211122211221112212212111221221111111111111111111111", "positions_angstrom": [[3.316, 4.741, 11.114], [4.351, 6.326, 8.733], [2.448, 8.462, 7.884], [2.838, 4.144, 6.044], [7.627, 9.33, 5.187], [5.653, 1.527, 7.634], [5.198, 0.724, 8.929], [7.677, 0.293, 5.881], [6.146, 0.677, 6.314], [9.233, 2.44, 12.318], [8.462, 7.614, 12.428], [4.096, 5.95, 10.338], [2.926, 5.099, 12.656], [7.079, 5.138, 5.987], [7.557, 9.376, 10.619], [1.261, 4.443, 6.294], [2.038, 4.467, 10.196], [0.442, 7.311, 6.235], [4.402, 9.414, 10.644], [1.574, 8.473, 6.501], [0.241, 3.421, 5.493], [9.214, 2.897, 5.809], [3.81, 5.524, 16.49], [8.537, 1.519, 5.15], [8.112, 7.9, 5.817], [5.745, 7.101, 8.575], [7.882, 7.853, 7.438], [10.353, 6.924, 7.686], [10.123, 3.688, 10.185], [9.768, 10.395, 11.726], [0.121, 7.564, 9.164], [9.008, 10.035, 10.337], [7.509, 7.819, 11.174], [9.169, 5.812, 14.823], [7.291, 6.694, 8.427], [4.309, 4.074, 6.723], [3.111, 0.994, 12.806], [6.408, 10.616, 14.056], [3.362, 9.729, 8.232], [4.557, 2.524, 7.035], [8.149, 4.062, 5.425], [8.451, 0.153, 7.299], [8.473, 1.536, 8.167], [9.732, 8.824, 9.568], [3.945, 10.454, 9.539], [7.405, 5.312, 7.578], [1.572, 8.257, 9.212], [3.285, 7.091, 7.799], [7.002, 2.208, 8.237], [9.685, 7.836, 5.382], [4.822, 8.713, 12.031], [-0.013, 3.25, 11.702], [7.867, 6.774, 9.932], [5.986, 7.632, 11.686], [0.327, 4.498, 12.686], [9.218, 0.913, 12.875], [2.852, 1.911, 11.487], [8.983, 0.976, 9.591], [1.283, 2.274, 11.757], [4.376, 4.826, 8.157], [1.604, 4.94, 13.623], [3.617, 8.001, 12.739], [1.442, 6.469, 14.188], [0.645, 4.729, 9.463], [0.984, 4.418, 7.914], [2.893, 1.012, 10.148], [3.864, 3.188, 11.299], [9.368, 2.627, 7.407], [7.714, 0.478, 13.196], [7.318, 6.586, 5.252], [1.026, 5.926, 5.656], [5.529, 4.662, 5.797], [0.874, 10.52, 19.457], [3.729, 7.069, 21.812], [6.216, 1.823, 23.571], [3.729, 10.568, 21.814], [8.79, 4.877, 18.609], [6.259, 7.069, 21.615], [1.012, 7.065, 21.636], [0.967, 2.757, 17.644], [6.216, 5.32, 23.569], [3.417, 1.815, 23.632], [5.093, 1.857, 20.013], [8.656, 8.817, 23.635], [0.971, 5.316, 23.592], [6.216, 8.826, 23.565], [8.986, 3.562, 21.82], [10.053, 6.301, 17.654], [4.073, 10.801, 19.192], [6.028, 9.062, 16.963], [4.999, 8.886, 19.971], [6.714, 5.286, 18.306], [9.168, 3.877, 16.872], [6.258, 10.576, 21.611], [2.268, 7.066, 23.215], [7.382, 7.423, 16.829], [0.262, 6.795, 15.837], [5.77, 5.799, 16.505], [10.104, 1.814, 22.115], [6.662, 2.054, 16.568], [7.509, 10.567, 23.199], [2.536, 9.419, 18.816], [1.013, 10.567, 21.634], [5.074, 7.346, 17.88], [10.256, 4.703, 19.876], [2.268, 3.565, 23.215], [5.843, 10.933, 17.869], [10.101, 5.314, 22.117], [7.578, 3.035, 19.089], [7.509, 7.067, 23.202], [2.268, 10.566, 23.216], [8.985, 10.565, 21.818], [8.298, 6.754, 19.401], [0.437, 10.355, 17.484], [6.261, 3.565, 21.612], [1.287, 3.265, 19.524], [2.347, 1.491, 19.811], [1.99, 9.342, 14.646], [7.509, 3.563, 23.201], [3.416, 8.816, 23.631], [4.847, 5.319, 22.096], [2.347, 9.954, 16.664], [6.303, 7.196, 19.538], [1.013, 3.56, 21.633], [3.732, 3.568, 21.816], [9.075, 8.113, 18.094], [5.72, 3.698, 19.355], [8.466, 2.352, 14.96], [4.846, 8.82, 22.093], [4.848, 1.818, 22.095], [7.373, 9.07, 18.73], [0.972, 8.818, 23.592], [8.655, 5.313, 23.633], [6.714, 4.16, 15.68], [10.102, 8.816, 22.117], [4.956, 5.538, 19.992], [2.679, 4.428, 18.736], [10.087, 1.613, 19.926], [0.972, 1.818, 23.592], [8.658, 1.813, 23.634], [8.264, 1.072, 17.352], [8.986, 7.066, 21.823], [3.415, 5.318, 23.63], [5.81, 1.339, 14.944], [4.187, 9.146, 16.193], [5.721, 6.924, 14.886], [5.426, 9.843, 13.075], [0.142, 6.185, 9.985], [-0.168, 0.707, 14.059], [3.36, 1.008, 17.46], [6.93, 9.569, 15.213], [8.47, 4.125, 15.234], [7.868, 7.632, 14.49], [1.722, 0.427, 13.914], [7.789, 0.747, 19.479], [3.462, 7.478, 14.738], [3.047, 6.584, 18.35], [10.003, 9.035, 19.774], [5.162, 3.139, 17.494], [1.918, 1.212, 15.505], [10.137, 1.628, 16.324], [1.732, 3.993, 14.929], [1.931, 7.593, 16.734], [9.648, 8.335, 15.955], [2.914, 3.196, 16.7]]}, "notes_on_the_results": {"known_limit": "Where our DFT code holds a lanthanide's 4f shell in the core, it uses pslibrary's PAW files with an added f projector. That projector was set by agreement with VASP, so a repeat in VASP isn't wholly independent. "}, "run_times": ["melt and quench of 2 cells with the learned potential PET-MAD, 64 runs (165 atoms): 1,990 to 5,839 s each on 4 vCPUs (AMD EPYC, Intel Xeon).", "r²SCAN relaxation in our DFT code, 128 runs (165 atoms): 114 to 1,464 s each on 16 vCPUs (AMD EPYC, Intel Xeon).", "HSE06 single point in our DFT code, 4 runs (165 atoms): 517 to 882 s each on 16 vCPUs (AMD EPYC)."]}